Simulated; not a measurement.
{"formula": "BaF2", "space_group": "Pnma", "property": "point defect", "of": {"defect": "Na on Ba's site"}, "method": {"name": "HSE06 supercell at one k-point, with the atoms held where r²SCAN left them after a search in PBEsol, and corrected for its size", "program": "VASP 6.6.1, with our DFT code for the band gap and the permittivities, and pydefect 0.10.1 for the correction", "known_error": "Only two deep acceptors' levels were checked, which were 0.06 and 0.13 eV deeper than measured; it binds localised holes less deeply than our study in r²SCAN, by up to 2 eV in the widest gaps."}, "notes": ["Charges from +3 to −1 were calculated, in a supercell of 48 atoms whose images lie 10.4 Å apart. There, at one mean-value k-point, away from Γ, VASP relaxed 16 defect structures with PBEsol, and then, with r²SCAN, the best at each charge that the defect held. A relaxation stops, often at its first step in the second functional, once it is predicted to gain under 4 meV more in the first or 8 meV in the second, and that gain is counted. One that runs out of steps may have up to 50 meV left. The size correction (after Kumagai and Oba) uses a static permittivity of 10.1 to 11.3 by axis.", "Only the nearest neighbours are listed, so longer bonds may be left out.", "The remaining notes are on the crystal's structure and ground state.", "A real form can lie above another if it is made at high pressure or temperature. DFT can also misrank two forms, as r²SCAN puts rutile above anatase, and hcp Co above bcc.", "The gap of a halide in r²SCAN is typically 25 to 35% too narrow, by our tests."], "caution": "Some of these results are doubtful; see the notes after them.", "values": {"host_band_gap_eV": 9.12, "stable_charges": [0, -1], "further_charges_may_be_stable": true, "transition_levels": [{"charges": "0/-1", "above_valence_band_eV": 1.16, "below_conduction_band_eV": 7.96}]}, "structure": {"cell": {"a": 6.692, "b": 4.042, "c": 7.929}, "sites": [["Ba", "4c", 0.2492, 0.25, 0.1161], ["F", "4c", 0.3578, 0.25, 0.4308], ["F", "4c", 0.4699, 0.25, 0.8305]], "relaxed_in": "r²SCAN", "starting_structure": "a calculated one from the Materials Project"}, "ground_state": {"method": "r²SCAN", "program": "our DFT code", "energy_above_hull_meV_per_atom": 20, "magnetic_order": "none"}, "notes_on_the_results": {"notes": ["VASP then ran HSE06 on two of the defect's structures and on the perfect cell, with the atoms held. Those are the states that were stable in r²SCAN or might become so, and the hybrid hasn't tested any other charge. The valence-band top is the perfect cell's highest level, moved by r²SCAN's step from its k-point to the true top, and the gap of 9.1 eV is HSE06's by our DFT code.", "As the Fermi level rises through the gap, the defect's charge goes from 0 to −1. (0/−1) lies 1.16 eV above the valence-band top and 7.96 eV below the conduction-band bottom. No positive state was found to be stable in the gap (but no starting structure put a second hole into the first one's distortion).", "Counting from the valence-band top, the study from r²SCAN's energies, in the same gap, has (0/−1) at 2.38 eV. That study's energy at a charge of 0 isn't plain r²SCAN's, whose self-interaction tends to spread a carrier. The trapped hole's energy is taken from its orbital, as calculated in the same structure without that carrier.", "At a charge of −1, it has 4 F at 2.20 to 2.39 Å, where Ba had 9 F at 2.60 to 3.02 Å (of which 5 F are now 3.07 to 3.49 Å away), and lies 0.6 Å off the site. At a charge of 0, with one unpaired electron and 98% of the atoms' spin on two F, it has 7 F at 2.26 to 3.22 Å, where Ba had 9 F at 2.60 to 3.02 Å (of which 2 F are now 3.12 to 3.47 Å away), and lies 0.4 Å off the site.", "With self-interaction taken out, the study in r²SCAN traps a hole 2.38 eV from the valence-band top, at a charge of 0. Methods can differ by half an eV or more on such a carrier, even on one structure.", "HSE06 often makes so wide a gap too narrow, by a few tenths of an eV or, in the widest, by over 2 eV, so levels may lie further from one edge or both than is given, and one just inside the true gap may be missed.", "The remaining notes are on the crystal's structure and ground state.", "The crystal lies 20 meV per atom above another structure of this formula, a measured one (COD 9009004) in space group Fm-3m."]}, "run_times": {"this_property": ["Our DFT code, r²SCAN single point (12 atoms, 54 k-points): 9 s on 4 vCPUs (AMD EPYC).", "Our DFT code, HSE06 single point (12 atoms, 45 k-points): 27 s on 16 vCPUs (AMD EPYC).", "Our DFT code, r²SCAN single point with band energies (12 atoms, 108 k-points, bands at 4 k-points): 12 s on 4 vCPUs (AMD EPYC).", "Our DFT code, r²SCAN DFPT Γ-point phonons, permittivity and Born charges with their ground state (12 atoms, 54 k-points, further k-points of its own for the field's response): 25 s on 16 vCPUs (AMD EPYC).", "pydefect, finite-size charge corrections, 25 runs: 1 to 4 s each on 4 vCPUs (AMD EPYC), summing to 56 s.", "Its runs, timed or not, include those on the perfect crystal, and the semilocal search for the defect's structures."]}}